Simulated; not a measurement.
{"formula": "LaV2Al20", "space_group": "Fd-3m", "property": "sound speeds, the Debye temperature, and rough estimates of the thermal conductivity", "method": {"name": "Christoffel's equation for sound, starting from the crystal as relaxed in RPBE", "program": "dft", "run_in": "RPBE", "by_quantity": ["Debye temperature, longitudinal speed of sound, transverse speed of sound: RPBE, from the elastic constants"], "in_general": "The elastic constants, from strained cells in the ground state's own method, give the speeds and the Debye temperature. Cahill's model gives the conductivity of a glass, and Slack's formula a rough one for the crystal, with no scattering calculated and the anharmonicity guessed from Poisson's ratio. In our test on 51 measured crystals, with r²SCAN's elastic constants, Slack's was typically off by a factor of 2.6, either way. The ground state's own program gives the stresses. Our own scripts fit the elastic constants to them, and apply the published formulas."}, "structure": {"origin_choice": 2, "cell": {"a": 14.693}, "sites": [["La", "8a", 0.125, 0.125, 0.125], ["V", "16d", 0.5, 0.5, 0.5], ["Al", "16c", 0, 0, 0], ["Al", "48f", 0.487, 0.125, 0.125], ["Al", "96g", 0.0586, 0.0586, 0.3263]], "relaxed_in": "RPBE", "starting_structure": "a measured one from the Crystallography Open Database"}, "values": {"longitudinal_sound_speed_of_a_polycrystal_in_km/s": 7.04, "shear_sound_speed_of_a_polycrystal_in_km/s": 4.19, "Debye_mean_of_the_sound_speeds_in_km/s": 4.63, "highest_sound_speed_in_any_direction_in_km/s": 7.15, "lowest_sound_speed_in_any_direction_in_km/s": 3.99, "acoustic_impedance_of_a_polycrystal_in_MRayl": 23.0, "Debye_temperature_from_the_elastic_constants_in_K": 534, "least_lattice_thermal_conductivity_at_300_K_by_Cahill's_model_in_W/(m_K)": 1.07, "lattice_thermal_conductivity_at_300_K_by_Slack's_formula_in_W/(m_K)": null}, "notes_on_the_results": {"notes": ["Sound, from the elastic constants by the DFT code's RPBE: in a polycrystal 7.04 km/s lengthwise and 4.19 in shear, from a bulk modulus of 85.7 GPa, a shear modulus of 57.3 GPa and a density of 3.27 g/cm³. Its acoustic impedance is 23.0 MRayl.", "The three waves' speeds in km/s are 6.89, 4.32 and 4.32 along a. Over all directions they range from 3.99 to 7.15.", "Debye temperature: 534 K, from a mean speed of 4.63 km/s, which is over the single crystal's directions and weights the slowest waves most.", "Cahill's model gives 1.07 W/(m K) at 300 K for the conductivity that its lattice would have as a glass, which is roughly the least that it could have.", "In RPBE it is a metal, whose electrons carry and scatter heat, so Slack's estimate is left out."]}, "run_times": {"this_calculation": ["RPBE relaxation in a fixed cell for the elastic constants, 2 runs (46 atoms, 7×7×7 k-mesh, 4 steps): 2.2 to 3.5 min each on 16 vCPUs (Intel Xeon)."]}}